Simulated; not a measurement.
{"formula": "Na3Sr(O2)4", "space_group": "Fmmm", "property": "electric field gradients and quadrupole couplings", "method": {"name": "r²SCAN", "program": "dft", "known_error": "In our tests on 74 crystals, none a known magnet or with a U, 83 quadrupole couplings lay typically 10% from the measured ones, but small ones can be far off, and in four salts with nearly degenerate d orbitals Fe's Mössbauer splittings were mostly 1.6 to 3 times too large."}, "notes": ["The gradients are for atoms at rest. Vzz is the tensor's principal value of largest size. A coupling is the size of eQVzz/h, for the isotope's tabulated quadrupole moment Q (Stone, IAEA, INDC(NDS)-0833, 2021). A site's number counts its element's sites in the structure's order.", "The gradients are those of the magnetic state, whose order, uneven filling of the orbitals or slight distortion can give a site a gradient or an asymmetry that the structure's symmetry forbids. Where it makes a site's atoms differ, the largest is given. An NQR line leaves out the hyperfine field of that order, which would split it.", "The remaining notes are on the crystal's structure and ground state.", "r²SCAN can give a metal moments that are too large, or that the real one lacks, and can choose the wrong order."], "caution": "Some of these results are doubtful; see the notes after them.", "structure": {"cell": {"a": 7.977, "b": 8.421, "c": 9.552}, "sites": [["Na", "4a", 0, 0, 0], ["Na", "8f", 0.25, 0.25, 0.25], ["Sr", "4b", 0, 0, 0.5], ["O", "16m", 0, 0.081, 0.2454], ["O", "16o", 0.2401, 0.1687, 0]], "relaxed_in": "r²SCAN", "starting_structure": "a calculated one from the Alexandria database"}, "values": {"sites": {"Na1": {"Vzz_1e21_V_per_m2": -0.2, "asymmetry": 0.87, "Vzz_axis": "along b", "isotope": "23Na", "quadrupole_coupling_size_MHz": 0.495, "highest_NQR_line_MHz": 0.277}, "Na2": {"Vzz_1e21_V_per_m2": -0.26, "asymmetry": 0.27, "Vzz_axis": "along c", "isotope": "23Na", "quadrupole_coupling_size_MHz": 0.65, "highest_NQR_line_MHz": 0.329}, "Sr": {"Vzz_1e21_V_per_m2": 4.58, "asymmetry": 0.61, "isotope": "87Sr", "quadrupole_coupling_size_MHz": 33.8, "highest_NQR_line_MHz": 5.45}, "O1": {"Vzz_1e21_V_per_m2": 24.4, "asymmetry": 0.67, "isotope": "17O", "quadrupole_coupling_size_MHz": 15.1, "highest_NQR_line_MHz": 4.23}, "O2": {"Vzz_1e21_V_per_m2": 25.3, "asymmetry": 0.11, "isotope": "17O", "quadrupole_coupling_size_MHz": 15.7, "highest_NQR_line_MHz": 4.68}}}, "ground_state": {"method": "r²SCAN", "program": "dft", "energy_above_hull_meV_per_atom": 46, "magnetic_order": "ferromagnetic"}, "notes_on_the_results": {"notes": ["At Sr, O1 and O2, a coarser mesh of k-points may change the gradient by up to a quarter, or by 0.04 × 10²¹ V/m² where it is small.", "Where the asymmetry is near 1, Vzz's sign and axis say little.", "The remaining notes are on the crystal's structure and ground state.", "The crystal's O₂ or O₃ groups have unpaired electrons, which r²SCAN spreads into a band. The superoxides of K, Rb and Cs are really insulators (Kováčik et al., 2012, arXiv:1206.1423), and this crystal may well be one too."]}, "run_times": {"this_property": ["r²SCAN single point with electric field gradients, 2 runs (12 atoms, spin-polarised): 24 s (600 k-points) and 53 s (11×11×11 k-mesh) on 16 vCPUs (Intel Xeon)."]}}